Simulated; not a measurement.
{"material": "amorphous HfO₂", "defect": "interstitial Ca", "method": "These results are calculated by density functional theory, in the hybrid HSE06 unless a key names another functional. The film is modelled by 6 periodic cells, with no surface, which were chosen from 12 for a low energy and a wide gap. First the learned potential PET-MAD-S 1.6 quenched them from the melt at about 70 K/ps, with springs to keep hot anions from pairing. r²SCAN then aged each by keeping whichever of over 100 local disturbances lowered it, and r²SCAN+rVV10 relaxed it to zero stress. Plain r²SCAN then relaxed its atoms once more. Each site is a random hollow of a cell. The film only relaxes about the defect, and isn't melted or annealed with it, so an impurity that was there during growth may be bonded otherwise. The search can move the defect by a bond or more, and to another place at each charge. Our plane-wave PAW DFT code relaxed each charge at fixed volume and spin, first in r²SCAN (500 eV) from distorted starts and from the neighbouring charges' structures, and then in HSE06 (450 eV) from the best of those, at Γ. Spin–orbit coupling and zero-point motion are left out. Charged cells have Kumagai and Oba's correction, and vertical levels that of Gake et al., both in our own code, with the film's dielectric constants from perturbation theory in r²SCAN, at Γ in one to three of its cells.", "known_error": "In our tests, mostly on vacancies, H and main-group guests in oxides and nitrides, a site's thermodynamic level in HSE06 moved by 0.05 eV in VASP at the same structures (root mean square), by 0.2 in a cell four times as large, and by 0.2 with 60% more starts, which moved a mean of six sites by 0.1. Most hardly moved, and a few by 1 eV or more. Those starts moved HSE06's vertical levels by 0.4 eV, and formation energies in both HSE06 and r²SCAN by 0.2, apart from two sites in Si₃N₄. Where we compared them, HSE06's gaps of such cells lay from about 1.5 eV under measured ones (SiO₂ and AlN) to about 1 over (Nb₂O₅), so whether a level near an edge is in a real film's gap isn't settled.", "check_against_measurements": "In HSE06, eleven vertical levels in amorphous oxides were 0.9 eV from measured absorption, photoemission and detrapping energies (root mean square), which misses our bar of 0.6, though an absorption also has the attraction that these leave out. The error in a change was 1.2 eV, against 2.1 for predicting none. HSE06's thermodynamic levels in two silicate glasses failed against redox potentials in melts: under 80% of pairs were in order, and changes were worse than predicting none. A melt compensates each charge and these cells don't, and the errors follow the defect's charge, by about 1 eV for each unit.", "definitions": "A level is the Fermi level at which two relaxed charges are equal in energy, whatever barrier lies between them. A vertical level keeps the atoms of its first charge, and has no attraction between electron and hole. Each method's edges are its own highest filled and lowest empty levels of the same cell with nothing added. They can be tail states, and they and the film's own traps can lie on the miscoordinated atoms that a fast quench leaves. U is the level at which a charge gains an electron less that at which it loses one. It is given only at sites where every carrier is on or beside the defect, and the spin on the Ca changes in both steps with no bond between anions made or broken, so its mean needn't be the difference of the mean levels. A carrier counts as spread if under about half of it lies in a sphere of 15 atoms' volume. So small a cell can't hold a shallow, hydrogen-like state. A state with no unpaired electron is spin-restricted. Each method has its own state of each charge, which is the lowest that it found, except that one with a spread carrier has to be 0.7 eV lower to count, and one with a carrier trapped elsewhere 0.5 eV. Charges that weren't tried can be lower, as the film itself can trap further carriers. A bond is any contact within 0.45 Å of the covalent radii's sum that no third atom bridges at over 80°. Formation energies have the Fermi level at the method's own valence edge, and exchange atoms with fcc Ca. They leave out what the glass itself gained, where undoing the defect shows a gain. If the Ca held all the change, its formal valence would be the charge. An atom's spin or share is that in its Voronoi cell.", "charges_tried": ["+2", "+1", "0"], "site": "6 of 6", "place_angstrom": [10.81, 2.81, 8.09], "the_host_cells_atoms_by_number_of_bonds_in_r2scan": {"Hf": {"5": 1, "6": 12, "7": 19, "8": 4}, "O": {"2": 3, "3": 42, "4": 25, "5": 2}}, "structure_before_relaxing_made_from_the_r2scan_host": {"lattice_angstrom": [[11.318, 0.218, -0.187], [0.216, 10.967, -0.018], [-0.187, -0.018, 10.689]], "positions_angstrom": {"Hf1": [10.1, 7.27, 6.88], "Hf2": [10.08, 7.34, -0.16], "Hf3": [4.22, 4.71, 1.27], "Hf4": [3.18, 8.56, 7.41], "Hf5": [4.3, 5.72, 5.97], "Hf6": [0.74, 1.91, 9.26], "Hf7": [3.31, 7.65, 10.53], "Hf8": [9.92, 6.94, 3.65], "Hf9": [4.31, 1.42, 3.61], "Hf10": [8.03, 4.73, 6.18], "Hf11": [7.99, 10.23, 10.1], "Hf12": [1.18, 5.61, 9.34], "Hf13": [7.8, 1.91, 4.42], "Hf14": [5.63, 3.45, 8.88], "Hf15": [8.94, 9.8, 5.06], "Hf16": [10.22, 3.78, 3.94], "Hf17": [-0.33, 9.79, 8.67], "Hf18": [8.78, 4.35, 9.51], "Hf19": [6.71, 10.39, 2.45], "Hf20": [6.57, 7.14, 8.35], "Hf21": [2.04, 3.28, 3.38], "Hf22": [1.45, 6.5, 2.17], "Hf23": [1.15, 5.49, 5.66], "Hf24": [7.9, 4.55, 2.11], "Hf25": [3.75, 8.6, 3.21], "Hf26": [6.62, 7.55, 4.53], "Hf27": [10.22, 2.08, 1.03], "Hf28": [1.9, 0.21, 1.03], "Hf29": [3.78, 1.9, 6.77], "Hf30": [4.54, -0.04, 9.56], "Hf31": [0.54, 1.5, 5.99], "Hf32": [6.94, 7.34, 1.05], "Hf33": [6.18, 10.42, 6.59], "Hf34": [1.08, 9.06, 5.13], "Hf35": [10.05, 9.96, 1.89], "Hf36": [8.76, 1.84, 7.6], "O37": [9.69, 5.17, 2.56], "O38": [3.11, 9.21, 5.15], "O39": [9.78, 5.43, 5.28], "O40": [1.72, 8.12, 3.36], "O41": [7.88, 0.41, 6.14], "O42": [3.01, 9.28, 1.21], "O43": [3.91, 9.16, 9.28], "O44": [-0.02, 0.03, 1.91], "O45": [1.46, 3.71, 9.03], "O46": [4.67, 6.93, 7.61], "O47": [5.22, 1.12, 5.49], "O48": [6.82, 5.11, 8.75], "O49": [8.09, 9.11, 1.48], "O50": [5.84, 8.35, 2.53], "O51": [0.67, 3.43, 5.29], "O52": [7.43, 2.56, 8.99], "O53": [6.85, 9.63, 4.55], "O54": [2.89, 4.73, 4.82], "O55": [10.83, 1.2, 7.48], "O56": [6.56, 8.44, 6.69], "O57": [8.64, 3.49, 0.59], "O58": [6.64, 10.46, 8.54], "O59": [4.18, 3.32, 2.84], "O60": [8.41, 6.46, 7.53], "O61": [6.31, 1.42, 3.07], "O62": [10.65, 7.96, 8.67], "O63": [4.65, 7.15, 4.48], "O64": [10.56, 7.67, 1.81], "O65": [8.84, 0.55, 0.82], "O66": [4.28, 10.51, 7.26], "O67": [7.81, 4.04, 4.18], "O68": [8.43, 6.07, 0.42], "O69": [6.09, 5.48, 1.71], "O70": [6.28, 10.68, 0.41], "O71": [13.85, 1.58, 2.38], "O72": [8.97, 2.56, 2.78], "O73": [8.68, 7.77, 5.19], "O74": [9.27, 3.87, 7.57], "O75": [4.69, 10.48, 3.01], "O76": [0.48, 5.53, 3.71], "O77": [0.31, 5.68, 7.47], "O78": [3.1, 5.57, 10.33], "O79": [8.67, 10.98, 3.39], "O80": [-0.68, 5.29, -0.74], "O81": [1.95, 1.55, 7.47], "O82": [4.43, 3.86, 7.11], "O83": [10.03, 2.55, 9.59], "O84": [2.17, 4.61, 1.87], "O85": [4.95, 3.51, 10.67], "O86": [4.87, 1.65, 8.45], "O87": [10.4, 9.15, 3.78], "O88": [9.76, 2.22, 5.3], "O89": [2.78, 1.97, 4.98], "O90": [3.51, 6.84, 1.9], "O91": [2.57, 6.8, 6.28], "O92": [0.65, 10.94, 4.84], "O93": [10.21, 9.42, -0.15], "O94": [1.0, 6.91, 0.3], "O95": [5.38, 7.29, 10.3], "O96": [8.98, 0.03, 8.69], "O97": [7.32, 2.83, 6.29], "O98": [11.37, 7.46, 5.24], "O99": [12.01, 2.19, 11.05], "O100": [2.2, 7.41, 8.86], "O101": [10.13, 9.39, 6.61], "O102": [0.15, 2.76, 2.81], "O103": [7.8, 8.15, 9.74], "O104": [3.03, 0.9, 10.38], "O105": [7.86, 6.76, 3.06], "O106": [1.33, 9.34, 7.2], "O107": [0.72, -0.22, 9.83], "O108": [6.39, 5.84, 5.77], "Ca109": [10.81, 2.81, 8.09]}}, "gap_in_hse06_ev": 5.61, "gap_in_r2scan_ev": 4.49, "levels": [{"charges": "+2/+1", "above_valence_edge_in_hse06_ev": 4.66, "below_conduction_edge_in_hse06_ev": 0.96, "above_valence_edge_in_r2scan_ev": 3.76, "notes_on_hse06": ["Here a carrier lies mainly on the film's atoms beyond the defect's first neighbours at charge +1, in a trap that the film has anyway or that the defect made."]}, {"charges": "+1/0", "above_valence_edge_in_hse06_ev": 4.81, "below_conduction_edge_in_hse06_ev": 0.8, "above_valence_edge_in_r2scan_ev": 3.99, "notes_on_hse06": ["Here a carrier lies mainly on the film's atoms beyond the defect's first neighbours at charge +1 and 0, in a trap that the film has anyway or that the defect made."]}], "states_in_hse06": [{"charge": "+2", "unpaired_electrons": 0, "lowest_of_the_charges_tried_at_fermi_levels": "below 4.66 eV", "formation_energy_in_r2scan_ev": -7.17, "correction_included_in_hse06_ev": 0.77, "bonds_of_the_added_Ca": "O at 2.17, O at 2.22, O at 2.31, O at 2.32, O at 2.33, O at 2.61 Å", "unpaired_electrons_tried_in_either_method": [0], "starts": {"HSE06": 2, "r²SCAN": 10}, "largest_force_ev_per_angstrom": 0.021, "relaxed_positions_of_atoms_that_moved_over_0.15_angstrom": {"Hf3": [4.06, 4.91, 1.4], "Hf6": [2.79, 2.46, 9.64], "Hf7": [3.37, 7.81, 10.54], "Hf10": [7.94, 4.62, 6.28], "Hf11": [8.13, 10.23, 10.02], "Hf12": [1.21, 5.94, 9.3], "Hf13": [7.56, 1.9, 4.45], "Hf14": [5.97, 3.32, 9.52], "Hf17": [-0.13, 9.81, 8.6], "Hf18": [8.65, 4.48, 9.68], "Hf24": [7.68, 4.56, 2.24], "Hf27": [10.17, 1.96, 1.31], "Hf29": [4.12, 2.02, 6.67], "Hf30": [4.78, -0.12, 9.41], "Hf31": [0.91, 1.44, 6.15], "Hf33": [6.28, 10.37, 6.46], "Hf36": [8.74, 1.73, 7.46], "O37": [9.56, 5.06, 2.6], "O39": [9.65, 5.33, 5.29], "O43": [4.08, 9.16, 9.13], "O45": [1.81, 4.07, 9.01], "O47": [5.47, 1.2, 5.3], "O48": [6.7, 4.98, 8.7], "O52": [7.54, 2.26, 9.03], "O55": [10.88, 1.38, 7.42], "O57": [7.37, 3.72, 0.4], "O58": [6.81, 10.58, 8.41], "O61": [6.27, 1.42, 2.84], "O66": [4.46, 10.69, 7.19], "O67": [7.46, 3.97, 4.21], "O69": [5.96, 5.59, 1.72], "O70": [6.43, 10.55, 0.3], "O72": [8.83, 2.64, 2.68], "O74": [9.23, 3.77, 7.77], "O78": [3.05, 5.83, 10.41], "O81": [2.3, 1.78, 7.65], "O82": [4.46, 3.91, 6.88], "O83": [9.79, 3.06, 10.45], "O85": [4.26, 3.5, 10.65], "O86": [4.74, 1.87, 8.68], "O88": [9.45, 2.31, 5.28], "O96": [9.18, 0.04, 8.66], "O97": [7.21, 2.76, 6.41], "O99": [12.48, 2.15, 10.45], "O100": [2.21, 7.63, 8.85], "O101": [10.25, 9.36, 6.51], "O104": [3.43, 0.72, 10.6], "O106": [1.43, 9.52, 7.16], "O107": [0.94, -0.69, 9.95], "Ca109": [11.25, 3.2, 8.78]}}, {"charge": "+1", "unpaired_electrons": 1, "carriers": "some trapped elsewhere in the film", "lowest_of_the_charges_tried_at_fermi_levels": "above 4.66 eV and below 4.81 eV", "formation_energy_in_r2scan_ev": -3.41, "correction_included_in_hse06_ev": 0.37, "bonds_of_the_added_Ca": "O at 2.20, O at 2.27, O at 2.28, O at 2.28, O at 2.29, O at 2.72, O at 2.82 Å", "atoms_with_most_spin": [{"atom": "Hf33", "spin": 0.34, "from_the_added_atom_angstrom": 7.0, "bonds": "O at 2.00, O at 2.05, O at 2.06, O at 2.22, O at 2.25, O at 2.25 Å"}, {"atom": "Hf26", "spin": 0.15, "from_the_added_atom_angstrom": 7.4, "bonds": "O at 2.02, O at 2.08, O at 2.09, O at 2.12, O at 2.17, O at 2.19 Å"}], "other_minima": [{"uncorrected_energy_over_this_in_hse06_ev": 0.09, "unpaired_electrons": 1}, {"uncorrected_energy_over_this_in_hse06_ev": 0.21, "unpaired_electrons": 1}], "unpaired_electrons_tried_in_either_method": [1], "starts": {"HSE06": 4, "r²SCAN": 30}, "largest_force_ev_per_angstrom": 0.045, "relaxed_positions_of_atoms_that_moved_over_0.15_angstrom": {"Hf2": [10.02, 7.49, -0.19], "Hf3": [4.01, 5.1, 1.17], "Hf4": [3.28, 8.64, 7.29], "Hf6": [2.91, 2.49, 9.57], "Hf7": [2.69, 8.23, 10.61], "Hf8": [9.8, 6.76, 3.65], "Hf9": [4.32, 1.49, 3.43], "Hf10": [7.92, 4.41, 6.44], "Hf11": [8.18, 10.38, 9.92], "Hf12": [1.19, 6.0, 9.27], "Hf13": [7.49, 1.83, 4.5], "Hf14": [6.2, 3.09, 9.68], "Hf16": [10.22, 3.67, 4.09], "Hf17": [0.11, 9.64, 8.55], "Hf18": [8.77, 4.62, 9.79], "Hf22": [1.27, 6.56, 2.22], "Hf24": [7.51, 4.55, 2.46], "Hf26": [6.67, 7.5, 4.84], "Hf27": [9.98, 2.08, 1.37], "Hf28": [1.85, 0.34, 0.93], "Hf29": [4.35, 2.09, 6.67], "Hf30": [4.78, -0.21, 9.42], "Hf31": [1.13, 1.22, 6.2], "Hf33": [6.24, 10.24, 6.4], "Hf36": [8.76, 1.61, 7.54], "O37": [9.43, 4.99, 2.7], "O38": [3.04, 9.05, 5.23], "O39": [9.59, 5.29, 5.35], "O42": [2.95, 9.52, 1.51], "O44": [-0.09, 0.23, 1.76], "O45": [1.88, 4.14, 9.11], "O46": [4.77, 7.22, 7.38], "O47": [5.53, 1.13, 5.25], "O48": [6.83, 4.7, 8.76], "O49": [8.19, 8.99, 1.67], "O50": [5.69, 8.46, 2.23], "O51": [0.7, 3.2, 5.38], "O52": [7.6, 1.68, 9.25], "O53": [7.04, 9.51, 4.44], "O54": [2.82, 4.8, 4.69], "O55": [10.93, 1.51, 7.27], "O56": [7.06, 8.41, 6.8], "O57": [7.58, 3.66, 0.53], "O58": [6.75, 10.42, 8.39], "O59": [4.08, 3.46, 2.7], "O60": [8.55, 6.16, 7.81], "O61": [6.28, 1.4, 2.81], "O63": [4.77, 7.02, 4.37], "O64": [10.56, 7.43, 1.85], "O65": [8.71, 0.53, 0.94], "O66": [4.44, 10.55, 7.23], "O67": [7.07, 3.88, 4.32], "O69": [5.92, 5.6, 1.64], "O70": [6.45, 10.53, 0.29], "O72": [8.77, 2.65, 2.9], "O74": [9.17, 3.62, 7.95], "O75": [4.72, 10.49, 3.17], "O76": [0.38, 5.31, 3.73], "O77": [0.19, 5.5, 7.49], "O78": [3.03, 6.17, 10.24], "O80": [-0.55, 5.42, -0.69], "O81": [2.5, 1.84, 7.64], "O82": [4.42, 3.99, 6.83], "O83": [9.91, 3.13, 10.46], "O84": [2.04, 4.71, 1.75], "O85": [4.38, 3.62, 10.52], "O86": [4.84, 1.82, 8.7], "O88": [9.16, 2.62, 5.49], "O89": [3.04, 1.92, 5.04], "O90": [3.31, 7.01, 1.87], "O91": [2.53, 6.63, 6.46], "O93": [10.23, 9.49, -0.01], "O94": [1.01, 7.24, 0.3], "O95": [5.7, 7.16, 10.04], "O96": [9.42, -0.09, 8.57], "O97": [6.99, 2.64, 6.71], "O98": [11.37, 7.28, 5.22], "O99": [12.52, 2.08, 10.21], "O100": [1.84, 7.88, 8.61], "O101": [10.5, 9.3, 6.42], "O103": [7.99, 8.28, 9.67], "O104": [3.48, 0.76, 10.63], "O105": [7.69, 6.64, 3.2], "O106": [1.55, 10.02, 7.08], "O107": [1.13, -1.03, 10.12], "O108": [6.49, 5.86, 6.14], "Ca109": [11.31, 3.26, 8.68]}}, {"charge": "0", "unpaired_electrons": 0, "carriers": "some trapped elsewhere in the film", "lowest_of_the_charges_tried_at_fermi_levels": "above 4.81 eV", "formation_energy_in_r2scan_ev": 0.58, "bonds_of_the_added_Ca": "O at 2.20, O at 2.27, O at 2.28, O at 2.28, O at 2.29, O at 2.71, O at 2.84 Å", "trapped_pairs": [{"what": "a pair of electrons", "mainly_on": [{"atom": "Hf33", "share": 0.26, "from_the_added_atom_angstrom": 7.0, "bonds": "O at 2.00, O at 2.08, O at 2.11, O at 2.25, O at 2.26, O at 2.28 Å"}, {"atom": "Hf26", "share": 0.2, "from_the_added_atom_angstrom": 7.4, "bonds": "O at 2.04, O at 2.10, O at 2.13, O at 2.14, O at 2.21, O at 2.28 Å"}]}], "other_minima": [{"uncorrected_energy_over_this_in_hse06_ev": 0.09, "unpaired_electrons": 0}], "unpaired_electrons_tried_in_either_method": [0, 2], "starts": {"HSE06": 2, "r²SCAN": 43}, "largest_force_ev_per_angstrom": 0.045, "relaxed_positions_of_atoms_that_moved_over_0.15_angstrom": {"Hf2": [10.03, 7.5, -0.19], "Hf3": [4.01, 5.11, 1.18], "Hf4": [3.32, 8.65, 7.26], "Hf6": [2.91, 2.49, 9.58], "Hf7": [2.7, 8.23, 10.61], "Hf8": [9.76, 6.79, 3.65], "Hf9": [4.33, 1.49, 3.44], "Hf10": [7.93, 4.42, 6.45], "Hf11": [8.18, 10.37, 9.92], "Hf12": [1.2, 6.01, 9.26], "Hf13": [7.5, 1.84, 4.51], "Hf14": [6.2, 3.08, 9.72], "Hf16": [10.22, 3.69, 4.1], "Hf17": [0.12, 9.63, 8.56], "Hf18": [8.78, 4.62, 9.79], "Hf20": [6.66, 7.02, 8.3], "Hf22": [1.26, 6.57, 2.23], "Hf24": [7.5, 4.58, 2.48], "Hf26": [6.6, 7.58, 4.96], "Hf27": [9.97, 2.08, 1.38], "Hf28": [1.86, 0.33, 0.95], "Hf29": [4.36, 2.05, 6.68], "Hf30": [4.8, -0.2, 9.42], "Hf31": [1.13, 1.21, 6.21], "Hf33": [6.22, 10.22, 6.36], "Hf34": [0.93, 9.07, 5.14], "Hf36": [8.76, 1.61, 7.54], "O37": [9.44, 5.0, 2.71], "O38": [3.0, 9.06, 5.24], "O39": [9.59, 5.31, 5.35], "O42": [2.96, 9.51, 1.52], "O44": [-0.08, 0.24, 1.76], "O45": [1.88, 4.15, 9.11], "O46": [4.79, 7.22, 7.36], "O47": [5.54, 1.14, 5.23], "O48": [6.83, 4.68, 8.79], "O49": [8.19, 9.01, 1.65], "O50": [5.68, 8.47, 2.21], "O51": [0.7, 3.2, 5.39], "O52": [7.6, 1.68, 9.26], "O53": [7.12, 9.53, 4.38], "O55": [10.93, 1.52, 7.27], "O56": [7.13, 8.42, 6.86], "O57": [7.59, 3.66, 0.56], "O58": [6.75, 10.4, 8.39], "O59": [4.08, 3.46, 2.71], "O60": [8.56, 6.14, 7.85], "O61": [6.29, 1.4, 2.81], "O63": [4.76, 6.94, 4.36], "O64": [10.56, 7.42, 1.85], "O65": [8.72, 0.54, 0.93], "O66": [4.44, 10.59, 7.21], "O67": [7.07, 3.89, 4.33], "O69": [5.92, 5.6, 1.63], "O70": [6.46, 10.55, 0.29], "O72": [8.76, 2.68, 2.91], "O74": [9.17, 3.62, 7.96], "O75": [4.73, 10.5, 3.17], "O76": [0.39, 5.31, 3.74], "O77": [0.19, 5.5, 7.49], "O78": [3.04, 6.18, 10.24], "O79": [8.82, 11.1, 3.46], "O80": [-0.54, 5.42, -0.68], "O81": [2.5, 1.84, 7.66], "O82": [4.42, 3.95, 6.84], "O83": [9.92, 3.13, 10.48], "O84": [2.04, 4.71, 1.77], "O85": [4.38, 3.62, 10.54], "O86": [4.85, 1.83, 8.72], "O88": [9.18, 2.63, 5.5], "O89": [3.04, 1.89, 5.06], "O90": [3.32, 7.01, 1.88], "O91": [2.55, 6.61, 6.46], "O93": [10.25, 9.49, -0.01], "O94": [1.02, 7.25, 0.3], "O95": [5.72, 7.16, 10.05], "O96": [9.42, -0.1, 8.57], "O97": [7.01, 2.64, 6.7], "O98": [11.37, 7.29, 5.23], "O99": [12.53, 2.09, 10.22], "O100": [1.85, 7.89, 8.6], "O101": [10.51, 9.3, 6.43], "O103": [8.01, 8.27, 9.68], "O104": [3.48, 0.76, 10.63], "O105": [7.68, 6.66, 3.18], "O106": [1.55, 10.04, 7.09], "O107": [1.14, -1.03, 10.12], "O108": [6.49, 5.84, 6.2], "Ca109": [11.31, 3.26, 8.7]}}]}